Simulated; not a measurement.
{"material": "amorphous SiO₂/largely crystalline HfO₂ with an oxide layer of 75% Y and 25% Gd", "family": "dipole layers between amorphous silica and largely crystalline hafnia", "design": {"dopant": "Y", "codopant": "Gd", "share": 25}, "added_cations_1e14_per_cm2": {"Gd": 1.81, "Y": 5.44}, "method": "Learned potentials made this structure. NEP89 quenched the two films, and PET-MAD relaxed them, and then, with every mass set to 25 u, melted the middle of the stack at 5000 K, held it at 3200 K for 4.5 ps, cooled it to 1400 K in 9 ps and then to 100 K, and relaxed it. r²SCAN in VASP at 420 eV (PAW, Γ point, dipole correction) then relaxed it for up to 12 steps, towards 0.12 eV/Å. Atoms tagged 0 stayed where the potentials put them, and those tagged 2 moved as one body. A threshold shift is the vacuum step of a blank, which is the same stack with a layer of HfO₂, less this stack's. The learned potential is poor for open 4f shells, so it melted Y in place of Gd, and only the DFT relaxation tells the two apart. There Gd is trivalent, with its 4f electrons held in the core, so their levels are left out of the gap. Our DFT code has no PAW file of Eu, Gd or Yb with 4f in the core, so VASP calculated these cells. The undoped ones are our DFT code's.", "check_against_measurements": "This method missed its check: for six elements, differences between mean shifts were 0.32 V off, where 0.25 was allowed and predicting no change gives 0.44. That supports a large change's direction, and not its size. The other quantities are unchecked. Measured with Gd alone, in other stacks: about −0.35 V from a cap of unknown dose, though +0.11 V without the gate's silicon overlayer (Caraveo-Frescas et al., Applied Physics Letters, 2012). Measured with Y alone, in other stacks: −0.14 V for 0.1 nm of its oxide, and −0.22 V for 0.7 nm (Zheng et al., IEEE Transactions on Electron Devices, 2022).", "limits": "There is no silicon channel, gate metal or fixed charge, and the layer was put at the interface by hand. The potentials have no explicit long-range electrostatics. PET-MAD's energies favour large dipoles more than r²SCAN's do, so it probably exaggerates differences between layers. The slab's free faces can set its gap. The melt's height is fixed by an assumed volume for each oxide, which the added thickness mostly repeats.", "note": "This is one small glass. Its step scatters from glass to glass by 0.6 to 1.2 V, depending on the layer, so only the mean of many is a prediction. A state's shares are of its weight inside VASP's PAW spheres, and another division would give other shares.", "zero_of_the_shifts": "The blank only adds HfO₂ to HfO₂, which should shift nothing, yet its vacuum step lies 0.26 ± 0.05 V from that of the stack with no layer, for an unknown cause. So the zero of these shifts is unsure by about that much, and those from the blank were mostly more negative than the measured ones.", "threshold_shift_of_all_cells_V": {"mean": -0.417, "standard_error": 0.066, "cells": 128, "mean_from_the_stack_with_no_layer": -0.152}, "r2SCAN": {"vacuum_step_hafnia_less_silica_eV": -1.215, "slab_gap_eV": 3.997, "highest_filled_state_shares": {"Si": 0.0, "O": 0.91, "Hf": 0.02, "Y": 0.06, "Gd": 0.01}, "lowest_empty_state_shares": {"Si": 0.0, "O": 0.14, "Hf": 0.86, "Y": 0.0, "Gd": 0.0}, "threshold_shift_V": -0.568, "largest_force_left_eV_per_angstrom": 0.102, "dopants": {"Gd": {"effective_coordination_number": 5.03, "oxygen_bond_angstrom": 2.257, "share_of_its_oxygens_on_Si": 0.33, "share_of_its_oxygens_on_Hf": 0.33}, "Y": {"effective_coordination_number": 4.71, "oxygen_bond_angstrom": 2.236, "share_of_its_oxygens_on_Si": 0.42, "share_of_its_oxygens_on_Hf": 0.54}}, "Si_O_Si_bridges": 41, "oxygens_on_one_Si": 14, "O_O_bonds": 0}, "structure_from_the_learned_potentials": {"cell_angstrom": [10.5, 10.5, 29.0], "elements": "Si Si Si O O Si O Si O O O O O Si O Si O Si O O O Si O O Si O O O O O Si Si Si O Si Si O Si O O O O Si O Si O O O O O Si Si O O O Si Si O O O Si O O Si O O O O O O O O O O Hf O Hf Hf Hf O O Hf O O O O O O Hf Hf O Hf Hf O O Hf Hf O O Hf Hf Hf O O O Hf O Hf O Hf Hf O O O O O Hf O O Hf O O O O O O O O O O Hf O O O O O Hf O O Hf O O O Hf O O O O Y O Gd O O Y O O Y Y Y O Gd O Y O", "tags": "01111111100001010101110111110010001100111110011111000000000100001001011121112222112112211221212212122121211122121112112211112121121122212122222111111111111111111111", "positions_angstrom": [[6.223, 4.49, 6.426], [5.291, 4.545, 9.153], [8.842, 2.335, 10.661], [2.566, 2.132, 11.027], [8.406, 8.705, 12.319], [2.471, 5.591, 9.606], [1.106, 5.008, 8.96], [6.528, 4.824, 15.325], [3.83, 5.228, 8.715], [4.187, 0.811, 5.775], [7.568, 8.087, 5.877], [6.368, 3.982, 7.954], [7.666, 4.291, 5.678], [6.888, 9.231, 11.86], [9.73, 7.758, 7.358], [3.124, 0.604, 11.351], [4.166, 2.169, 7.97], [8.694, 2.363, 13.037], [9.373, 4.705, 7.612], [9.674, 1.592, 11.902], [1.332, 0.523, 20.186], [0.921, 9.825, 19.064], [4.89, 8.663, 6.23], [6.503, 3.832, 14.069], [9.259, 7.495, 11.49], [6.16, 5.714, 9.85], [8.369, 7.14, 10.151], [7.07, 10.4, 10.753], [3.679, 10.112, 8.069], [10.27, 10.38, 7.086], [7.478, 0.157, 9.205], [9.988, 9.17, 8.1], [6.169, 7.696, 6.686], [6.127, 0.39, 8.251], [6.782, 7.189, 9.774], [3.513, 3.452, 11.31], [9.416, 6.224, 5.329], [9.2, 7.764, 5.824], [9.737, 3.509, 10.02], [2.684, 4.825, 11.038], [2.249, 9.791, 10.923], [0.158, 8.194, 11.035], [1.484, 8.552, 10.178], [8.571, 9.499, 8.777], [10.389, 3.931, 8.625], [6.131, 8.038, 11.024], [8.302, 1.554, 9.356], [7.704, 2.854, 11.77], [2.371, 7.196, 9.922], [7.776, 4.292, 16.299], [9.216, 4.729, 5.982], [3.746, 9.859, 6.449], [6.428, 7.874, 8.31], [5.076, 3.48, 5.82], [2.205, 9.547, 5.908], [0.645, 10.102, 5.753], [0.906, 2.618, 6.083], [0.977, 9.071, 8.72], [0.717, 1.18, 5.281], [4.851, 3.476, 10.32], [3.995, 2.358, 6.349], [5.842, 6.102, 6.388], [2.51, 2.918, 5.957], [4.596, 0.791, 8.732], [4.433, 0.636, 10.333], [0.59, 2.769, 7.703], [10.373, 3.712, 5.406], [9.45, 3.472, 13.921], [10.183, 8.895, 5.058], [6.859, 6.43, 15.091], [8.055, 1.364, 14.151], [0.033, 4.056, 16.331], [9.742, 4.615, 22.12], [2.558, 3.887, 16.367], [7.829, 4.462, 18.434], [3.747, 6.961, 14.76], [0.993, 0.48, 22.413], [6.242, 8.389, 23.51], [2.738, 3.142, 23.512], [6.242, 9.862, 22.121], [3.668, 9.515, 15.773], [9.623, 2.003, 19.714], [6.241, 1.89, 21.928], [9.012, 8.001, 18.323], [3.35, 1.417, 17.953], [4.49, 1.845, 23.885], [0.992, 1.85, 23.886], [3.94, 3.463, 12.87], [7.994, 9.973, 18.454], [9.742, 3.144, 23.513], [2.743, 9.865, 22.127], [9.364, 2.595, 15.897], [6.239, 3.141, 23.512], [2.042, 6.443, 17.882], [0.992, 7.098, 23.886], [9.745, 8.393, 23.514], [2.726, 2.101, 19.737], [2.742, 1.893, 21.927], [8.334, 9.715, 16.474], [4.492, 0.478, 22.412], [4.489, 5.727, 22.406], [7.823, 7.588, 16.662], [6.245, 7.139, 21.923], [4.392, 5.956, 20.307], [7.988, 1.846, 23.884], [9.806, 6.837, 19.76], [5.935, 3.405, 18.475], [6.331, 1.908, 19.786], [7.993, 7.096, 23.879], [0.991, 5.732, 22.41], [6.056, 7.096, 19.735], [0.988, 4.292, 23.939], [6.901, 8.811, 19.598], [4.497, 1.099, 20.288], [9.358, 7.586, 15.363], [4.49, 4.287, 23.934], [1.283, 4.538, 17.885], [0.814, 2.975, 19.261], [9.748, 1.895, 21.929], [2.742, 8.391, 23.512], [1.342, 6.002, 14.756], [6.318, 0.641, 18.222], [6.075, 8.593, 16.755], [7.997, 0.698, 20.251], [7.99, 4.288, 23.935], [7.939, 6.018, 20.271], [9.744, 9.865, 22.126], [1.91, 9.576, 17.83], [4.428, 1.899, 15.472], [6.241, 4.612, 22.12], [2.715, 7.032, 19.735], [8.038, 3.256, 20.092], [4.493, 7.094, 23.879], [2.74, 7.142, 21.926], [9.752, 7.144, 21.926], [8.81, 2.402, 17.871], [7.99, 5.727, 22.408], [0.872, 8.384, 19.858], [2.739, 4.615, 22.124], [7.992, 0.477, 22.413], [4.494, 9.535, 23.937], [7.99, 9.537, 23.938], [0.994, 9.541, 23.942], [4.253, 3.134, 17.134], [0.145, 1.183, 15.449], [9.738, 5.273, 18.45], [9.496, 6.271, 12.443], [5.052, 4.677, 16.009], [2.367, 0.584, 14.989], [4.248, 8.218, 19.19], [1.996, 7.82, 15.86], [1.122, 9.349, 14.612], [9.973, 0.064, 18.745], [9.817, 5.644, 14.442], [6.118, 9.724, 13.173], [1.052, 5.818, 20.286], [5.267, 8.352, 14.77], [5.509, 1.939, 13.643], [9.525, 9.787, 14.663], [3.14, 3.843, 18.849], [3.205, 4.946, 14.524], [6.825, 6.225, 18.025], [4.438, 9.915, 17.821], [3.492, 0.606, 12.932]]}, "structure_after_r2SCAN": {"cell_angstrom": [10.5, 10.5, 29.0], "elements": "Si Si Si O O Si O Si O O O O O Si O Si O Si O O O Si O O Si O O O O O Si Si Si O Si Si O Si O O O O Si O Si O O O O O Si Si O O O Si Si O O O Si O O Si O O O O O O O O O O Hf O Hf Hf Hf O O Hf O O O O O O Hf Hf O Hf Hf O O Hf Hf O O Hf Hf Hf O O O Hf O Hf O Hf Hf O O O O O Hf O O Hf O O O O O O O O O O Hf O O O O O Hf O O Hf O O O Hf O O O O Y O Gd O O Y O O Y Y Y O Gd O Y O", "tags": "01111111100001010101110111110010001100111110011111000000000100001001011121112222112112211221212212122121211122121112112211112121121122212122222111111111111111111111", "positions_angstrom": [[6.223, 4.49, 6.426], [5.29, 4.53, 9.121], [8.879, 2.235, 10.489], [2.553, 2.02, 10.896], [8.45, 8.613, 12.248], [2.487, 5.539, 9.582], [1.106, 4.995, 8.948], [6.694, 4.55, 15.059], [3.83, 5.195, 8.668], [4.187, 0.811, 5.775], [7.568, 8.087, 5.877], [6.368, 3.982, 7.954], [7.666, 4.291, 5.678], [6.969, 9.229, 11.782], [9.73, 7.758, 7.358], [3.135, 0.515, 11.316], [4.166, 2.169, 7.97], [8.812, 2.096, 12.822], [9.373, 4.705, 7.612], [9.747, 1.381, 11.618], [1.418, 0.142, 19.792], [0.987, 9.463, 18.658], [4.89, 8.663, 6.23], [6.636, 3.533, 13.833], [9.281, 7.394, 11.39], [6.112, 5.709, 9.855], [8.371, 7.089, 10.061], [7.156, 10.429, 10.714], [3.679, 10.112, 8.069], [10.27, 10.38, 7.086], [7.491, 0.164, 9.141], [9.988, 9.17, 8.1], [6.169, 7.696, 6.686], [6.127, 0.39, 8.251], [6.778, 7.161, 9.745], [3.541, 3.31, 11.175], [9.416, 6.224, 5.329], [9.2, 7.764, 5.824], [9.73, 3.502, 10.001], [2.73, 4.714, 10.983], [2.29, 9.701, 10.884], [0.169, 8.133, 10.985], [1.504, 8.491, 10.145], [8.571, 9.499, 8.777], [10.389, 3.931, 8.625], [6.172, 8.048, 10.984], [8.324, 1.558, 9.146], [7.75, 2.624, 11.639], [2.389, 7.138, 9.893], [7.966, 4.034, 16.003], [9.216, 4.729, 5.982], [3.746, 9.859, 6.449], [6.428, 7.874, 8.31], [5.076, 3.48, 5.82], [2.205, 9.547, 5.908], [0.645, 10.102, 5.753], [0.906, 2.618, 6.083], [0.977, 9.071, 8.72], [0.717, 1.18, 5.281], [4.876, 3.388, 10.202], [3.995, 2.358, 6.349], [5.842, 6.102, 6.388], [2.51, 2.918, 5.957], [4.596, 0.791, 8.732], [4.481, 0.59, 10.334], [0.59, 2.769, 7.703], [10.373, 3.712, 5.406], [9.624, 3.203, 13.644], [10.183, 8.895, 5.058], [7.032, 6.153, 14.794], [8.294, 1.084, 13.972], [0.202, 3.769, 16.002], [9.86, 4.236, 21.703], [2.719, 3.564, 16.081], [7.969, 4.136, 18.125], [3.957, 6.756, 14.473], [1.11, 0.101, 21.996], [6.359, 8.01, 23.093], [2.855, 2.763, 23.095], [6.359, 9.483, 21.703], [3.895, 9.251, 15.583], [9.741, 1.619, 19.332], [6.359, 1.511, 21.51], [9.06, 7.677, 18.061], [3.416, 1.086, 17.534], [4.607, 1.466, 23.468], [1.109, 1.471, 23.468], [4.073, 3.222, 12.679], [8.039, 9.614, 18.078], [9.859, 2.765, 23.095], [2.86, 9.486, 21.709], [9.51, 2.314, 15.601], [6.356, 2.762, 23.094], [2.177, 6.066, 17.524], [1.109, 6.719, 23.468], [9.862, 8.014, 23.097], [2.818, 1.714, 19.341], [2.86, 1.514, 21.51], [8.47, 9.345, 16.116], [4.609, 0.1, 21.994], [4.607, 5.348, 21.988], [8.02, 7.238, 16.335], [6.362, 6.76, 21.506], [4.54, 5.581, 19.908], [8.105, 1.467, 23.466], [9.935, 6.483, 19.387], [6.079, 3.11, 18.176], [6.472, 1.583, 19.418], [8.11, 6.717, 23.462], [1.108, 5.353, 21.992], [6.165, 6.761, 19.334], [1.105, 3.914, 23.521], [6.88, 8.534, 19.248], [4.619, 0.69, 19.843], [9.654, 7.262, 15.168], [4.608, 3.908, 23.516], [1.407, 4.186, 17.567], [0.931, 2.574, 18.858], [9.865, 1.516, 21.511], [2.86, 8.012, 23.095], [1.539, 5.732, 14.396], [6.473, 0.391, 17.814], [6.287, 8.286, 16.568], [8.102, 0.336, 19.858], [8.107, 3.909, 23.517], [8.062, 5.647, 19.884], [9.862, 9.486, 21.708], [1.944, 9.297, 17.39], [4.648, 1.653, 15.26], [6.358, 4.233, 21.703], [2.855, 6.618, 19.356], [8.181, 2.885, 19.749], [4.61, 6.715, 23.462], [2.858, 6.763, 21.508], [9.87, 6.765, 21.509], [8.926, 2.11, 17.531], [8.108, 5.348, 21.99], [0.987, 8.009, 19.429], [2.856, 4.236, 21.706], [8.109, 0.098, 21.995], [4.611, 9.156, 23.52], [8.108, 9.158, 23.52], [1.111, 9.162, 23.525], [4.421, 2.865, 16.861], [0.299, 0.901, 15.308], [9.872, 4.945, 18.096], [9.516, 6.128, 12.273], [5.238, 4.427, 15.804], [2.532, 0.384, 15.061], [4.319, 7.836, 18.827], [2.146, 7.561, 15.549], [1.347, 9.17, 14.345], [10.03, -0.309, 18.376], [10.03, 5.344, 14.178], [6.188, 9.738, 13.078], [1.177, 5.435, 19.895], [5.444, 8.156, 14.565], [5.612, 1.642, 13.391], [9.762, 9.516, 14.408], [3.269, 3.474, 18.573], [3.416, 4.703, 14.272], [6.976, 5.892, 17.675], [4.642, 9.615, 17.618], [3.518, 0.507, 12.875]]}, "run_times": ["melt and quench of 2 cells with the learned potential PET-MAD, 64 runs (164 atoms): 2,762 to 4,802 s each on 4 vCPUs (AMD EPYC, Intel Xeon).", "r²SCAN relaxation in VASP, 128 runs (164 atoms): 996 to 7,577 s each on 16 vCPUs (AMD EPYC, Intel Xeon).", "HSE06 single point in VASP, 4 runs (164 atoms): 1,537 to 2,194 s each on 16 vCPUs (AMD EPYC, Intel Xeon)."]}